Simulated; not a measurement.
{"fragment": "SiH3SiH2SiH2", "formula": "Si3H7", "covered_by": "I*, 8 in the cell, or 5.2 a nm²", "face": "NbSi₂(10-12)", "about": "Part of a network of reactions for the thermal atomic layer deposition of NbSi2 on itself. The slab was cut from the crystal at rev-vdW-DF2's lattice (a = 4.810, c = 6.607 Å), and is 7.6 Å thick, with its lowest 52% of atoms held and Si outermost. In rev-vdW-DF2 it had the lowest surface energy, by only 1 to 3%, of 24 endings of 6 low-index faces that aren't polar, each in its smallest cell, at chemical potentials midway between those of the film's equilibria with its two neighbouring solids. In rev-vdW-DF2's tests of this slab with Cl, CO and an adatom, a finer k-mesh than the energies' moved an energy of adsorption by up to 0.006 eV (0.5%), a wider cell (where the site was the same) by 0.01 eV (1.0%), and more held layers by 0.03 eV (2.5%), where the percentages are of those energies' mean size.", "method": "Plane-wave PAW DFT in our DFT code. rev-vdW-DF2 made the structures and vibrations, from starts that learned potentials proposed, and r²SCAN+rVV10, optB88-vdW and RPBE are single points on those structures. optB88-vdW is close kin to rev-vdW-DF2, so their agreement shows little. RPBE has no dispersion, so it binds large fragments too weakly, to the slab and to each other. A star marks what is adsorbed. Energies are electronic, with no zero-point energy unless they say so. PET-MAD ran with D3 dispersion. The slab is Nb27Si60, with its lowest 45 atoms held, in a cell of 1.53 nm² by 27.5 Å, with a dipole correction. Its k-mesh is 2×2 shifted for structures and 3×3 shifted for energies, which are extrapolated from a Gaussian smearing of 0.2 eV. Each energy had a search for lower electronic states. rev-vdW-DF2's also tested for a magnet, and the other methods have spin only where it found one. In a bond or a structure the slab's atoms are marked (s) and the layer's (l), and z is from the slab's highest atom under the layer alone. Atoms count as bonded within 1.22 times the sum of their covalent radii plus 0.1 Å, and hollows of different stacking aren't told apart. Wavenumbers are with the slab held still, so by the reduced mass the stretch of a bond to one of its atoms is too low, by up to about half where that atom is much the lighter. The layer is held still too, so the stretch of a heavy atom's bond to one of its light atoms can be several times too low. The layer's copies are spectators, and whatever the equation names is added to them. Every structure has that same count, which stay whole on the slab but are arranged anew, and its energy is taken against the layer alone, as its own search arranged it, which needn't be the lowest way. What is added can squeeze the spectators into the rest of a small cell, which can cost more than on a wide face at this coverage. Only a metal atom that is added, bare or in a complex, may bond to spectators, and not if one of its ligands is their like. Any other bond to one counts as another species, and so as another step. Whether such a layer would form, or last at a process's temperature, isn't tested here.", "the_layer_alone_in_rev-vdW-DF2": {"copies_by_their_bonds": {"I to 1 Nb and 1 Si": 6, "I to 1 Si": 2}}, "known_errors": ["Against 9 binding energies of H, O and small molecules on Ru, Rh and Ir, derived from measurements, the mean absolute error was 0.33 eV (29% of the mean size) in rev-vdW-DF2, 0.49 (43%) in r²SCAN+rVV10, 0.33 (29%) in optB88-vdW and 0.29 (25%) in RPBE. In rev-vdW-DF2, all of them were too strong. RPBE's error is mostly that of NH₃ and two alkanes, which it binds too weakly or not at all. In rev-vdW-DF2, 7 differences between them of over 0.2 eV (0.61 on average) were 25% off, and 100% had the right sign. So rev-vdW-DF2 missed our pass mark (0.2 eV and 25%, with differences under 50% off and 85% right in sign). Trends between faces are barely tested. No measured case had a halogen, a precursor or a large ligand, or was on Mo or a compound.", "That check is of clean faces. Among spectators only two values were checked, water's binding among O on Ru and CO's barrier to burning among O on Rh (with 0.44 of a layer, against the measured 0.5), and the mean absolute error was 0.18 eV (20% of the mean size) in rev-vdW-DF2, 0.33 (37%) in r²SCAN+rVV10, 0.18 (21%) in optB88-vdW and 0.27 (30%) in RPBE. These are too few for a pass.", "A lower arrangement may exist. A fragment that is no step's reactant has seldom had such a start.", "Of 161 random states and tops on covered faces, a search twice as long from another seed found one lower by over 0.1 eV for 29 (18%), by 1.12 eV at most, and only a higher one for 25. It found one for 1 of the 2 that had none.", "In 14 random cases with no spin in the narrower cells, VASP's r²SCAN+rVV10 gave the saddles' heights over their two ends within 0.008 eV of this program's on average (1.0% of their mean size), and 0.04 eV at worst."], "search": "The learned potential PET-MAD relaxed 118 starts, and then 64 changes to the lowest. Some were set aside, as it bonded to a spectator (27 starts); it broke up (5 starts); a spectator rose out of contact with the slab (3 starts). Another learned potential relaxed the lowest again. DFT relaxed 5 of the proposed structures.", "reaction": "3 SiH4(g) → SiH3SiH2SiH2* + 2.5 H2(g)", "its_energy_eV": {"covered": {"rev-vdW-DF2": -0.77, "r²SCAN+rVV10": -0.73, "optB88-vdW": -0.81, "RPBE": 0.28, "range": "1.09 eV, 168% of their mean size (0.08 eV without RPBE)", "signs": "differ, but only by RPBE's"}, "clean": {"rev-vdW-DF2": -1.7, "r²SCAN+rVV10": -1.75, "optB88-vdW": -1.41, "RPBE": -0.43}}, "rise_from_the_clean_face_eV": {"rev-vdW-DF2": 0.93, "r²SCAN+rVV10": 1.02, "optB88-vdW": 0.6, "RPBE": 0.71, "range": "0.42 eV, 52% of their mean size (0.42 eV without RPBE)", "signs": "agree"}, "in_rev-vdW-DF2": {"bonded": "Si to 1 Nb and 1 Si; H to 1 Nb", "bonded_on_the_clean_face": "Si to 1 Nb and 1 Si; H to 1 Nb (×3); Si to 2 Nb and 1 Si", "bonds_to_the_slab_Å": {"Si1–Si(s)": [2.32], "Si1–Nb(s)": [2.95], "H2–Nb(s)": [2.06]}, "own_bonds_Å": {"Si1–H2": 1.6, "Si1–H3": 1.49, "Si1–Si4": 2.36, "Si4–H5": 1.5, "Si4–H6": 1.5, "Si4–Si7": 2.35, "Si7–H8": 1.5, "Si7–H9": 1.49, "Si7–H10": 1.49}, "bader_charge_e": -0.11, "bader_charges_e": {"Si1": 1.02, "Si4": 1.34, "Si7": 1.99}, "work_function_eV": {"the_layer_alone": 4.75, "with_it": 4.83}, "wavenumbers_cm-1": "36 71 84 97 123 164 174 270 347 395 415 451 482 499 633 675 699 736 836 883 910 915 1052 1529 2125 2130 2138 2142 2157 2174", "to_the_nearest_spectators_Å": ["H3–I(l) 2.87", "H2–I(l) 3.57", "Si4–I(l) 3.60"], "structure_Å": "Si1 0.00 0.00 1.28; H2 -0.22 -1.50 0.77; H3 -1.41 0.50 1.33; Si4 0.75 -0.22 3.51; H5 1.28 -1.60 3.75; H6 1.83 0.77 3.78; Si7 -1.02 0.13 5.02; H8 -0.45 0.05 6.40; H9 -2.05 -0.94 4.87; H10 -1.65 1.47 4.83; Nb(s) 0.17 -1.50 -1.25; Si(s) 1.05 1.06 -0.50; I(l) -4.06 0.43 2.43; I(l) 0.53 -4.83 1.84; I(l) 3.76 -1.17 1.78"}, "doubts": ["Some of these results are doubtful; see the notes after them."], "notes_on_the_results": {"doubts": ["In rev-vdW-DF2 2 of 6 starts of SiH3SiH2SiH2* on the clean face didn't stay as they were. The lowest of those became SiH2SiH2* + SiH3*, 0.62 eV below the given state, which may be short-lived."]}, "run_times": ["a search for a fragment's layers with the learned potential PET-MAD (103 atoms): 1,825 s on 16 vCPUs (AMD EPYC).", "anneals by molecular dynamics, and relaxations with a learned potential, and not DFT (95 atoms): 102 s on one shared H100.", "relaxations with a learned potential, and not DFT, 2 runs (95 to 105 atoms): 1 to 2 s each on one shared H100.", "rev-vdW-DF2 relaxation of a slab in our DFT code, 10 runs (95 to 105 atoms): 98 to 792 s each on 16 vCPUs (AMD EPYC, Intel Xeon).", "rev-vdW-DF2 single point on a slab in our DFT code, with a search for lower electronic states, 4 runs (95 to 105 atoms): 45 to 650 s each on 16 vCPUs (AMD EPYC, Intel Xeon).", "a search for a fragment's poses with the learned potential PET-MAD (97 atoms): 736 s on 16 vCPUs (AMD EPYC).", "a search for a fragment's poses among spectators with the learned potential PET-MAD (105 atoms): 620 s on 16 vCPUs (AMD EPYC).", "r²SCAN+rVV10 single point on a slab in our DFT code, with a search for lower electronic states, 2 runs (95 to 105 atoms): 211 to 384 s each on 16 vCPUs (AMD EPYC, Intel Xeon).", "optB88-vdW single point on a slab in our DFT code, with a search for lower electronic states, 2 runs (95 to 105 atoms): 77 to 125 s each on 16 vCPUs (AMD EPYC, Intel Xeon).", "RPBE single point on a slab in our DFT code, with a search for lower electronic states, 2 runs (95 to 105 atoms): 89 to 102 s each on 16 vCPUs (Intel Xeon).", "rev-vdW-DF2 force constants of an adsorbate by finite differences in our DFT code, 2 runs (105 atoms): 737 to 1,111 s each on 16 vCPUs (Intel Xeon)."]}